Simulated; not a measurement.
{"formula": "Pd3AuBi8", "space_group": "R-3", "property": "optical response and colour of a metal", "method": {"name": "r²SCAN+rVV10", "program": "dft", "known_error": "In our tests on 21 metals, its reflectance near 633 nm missed the measured one by 4 percentage points in the median, but by 19 to 28 in copper, TiN and AuAl₂, and in an earlier test by 38 in VN."}, "notes": ["The spectrum is that of independent particles, without local fields or spin–orbit coupling. The free electrons' damping isn't calculated, but taken as 0.1 eV. The transitions between bands are smeared by 0.1 eV, and their lifetimes, which would smooth peaks and dips, are left out.", "A reflectance is a flat surface's at normal incidence, and the colour is that of its mirror reflection in daylight. They and ε are means over polarisations. The film is free-standing and has that mean ε, and the sunlight is AM1.5G. The sphere is far smaller than the wavelength, and a value for a range is a mean over photon energy.", "The lowest plasmon is taken as the first energy at which ε₁ rises through zero with an ε₂ under 2, or under 5 if that zero is sharp. The strongest peak of energy loss can lie far higher. Over 8 eV ε₁ often grazes zero, so the plasmon can be many eV wide, and another zero could have counted. Its energy hasn't been tested against measurement."], "values": {"unscreened_plasma_energy_of_free_electrons_eV": 3.98, "polarisation_of_plasmon_and_onset": "none, as they are those of the mean ε", "lowest_plasmon_eV": 14.17, "interband_onset_eV": null, "reflectance_percent": {"450 nm": 68, "550 nm": 69, "633 nm": 67, "650 nm": 67}, "permittivity_at_633_nm": {"ε1": -11, "ε2": 29}, "interband_ε2": {"0.5 eV": 78, "0.75 eV": 72, "1 eV": 72, "1.25 eV": 46, "1.5 eV": 38, "2 eV": 28, "3 eV": 13, "5 eV": 4.8}, "plasmonic_quality_−ε1/ε2_at_633_nm": 0.37, "colour_CIELAB": {"L*": 86, "a*": -1, "b*": 0, "C*": 1}, "sunlight_absorbed_by_an_opaque_piece_percent": 30, "daylight_through_a_10_nm_film_percent": 15, "width_of_hyperbolic_range_eV": 0.0, "absorption_of_a_small_sphere_in_water_um2_per_um3": {"400 to 700 nm": 12, "700 to 1350 nm": 3.2}, "mean_interband_ε2_from_800_to_2500_nm": 61}, "structure": {"cell": {"a": 9.572, "c": 11.803}, "sites": [["Pd", "9d", 0.5, 0, 0.5], ["Au", "3b", 0, 0, 0.5], ["Bi", "6c", 0, 0, 0.13], ["Bi", "18f", 0.008, 0.26, 0.6264]], "relaxed_in": "r²SCAN+rVV10", "starting_structure": "a calculated one, made by putting other elements into a structure from the Materials Project or the Crystallography Open Database and relaxing it with the learned potential PET-OMat"}, "ground_state": {"method": "r²SCAN+rVV10", "program": "dft", "energy_above_hull_meV_per_atom": 18, "magnetic_order": "none"}, "notes_on_the_results": {"notes": ["The mean ε₁ first rises through zero at 0.69 eV, but with an ε₂ of 74 that is too damped to count as a plasmon. The lowest zero that is sharp, or has little loss, is the plasmon at 14.17 eV.", "The mean ε₂ of the transitions between bands is already over 1 at 0.3 eV, the lowest energy that is looked at, so no onset is given. A clear window, in which it stays under 1 just above the plasmon, is looked for only where the plasmon lies under 5 eV.", "The absorption of a small sphere of it in water has no strong, clear peak between 0.5 and 5 eV, but rises to 110 μm² per μm³ by 5 eV. The sphere's plasmon needs ε₁ near −3.5 and a small ε₂.", "From 0.68 eV to 0.73 eV, ε₁ is negative for one polarisation and positive for another. But to count as hyperbolic it has to be larger in size than ε₂ in both, and no such range is 0.05 eV wide. Within that stretch it comes nearest at 0.70 eV, where ε is 2.4 + 76i across c and −3.1 + 71i along c."]}, "run_times": {"this_property": ["r²SCAN+rVV10 single point with independent-particle optics (12 atoms, 250 k-points, 201 bands, k·p interpolation between the k-points): 63 s on 16 vCPUs (AMD EPYC)."]}}